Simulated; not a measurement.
{"formula": "LaRu2", "space_group": "Fd-3m", "property": "relaxed structure and ground state", "method": {"name": "r²SCAN", "program": "dft", "in_general": "The crystal is relaxed with density functional theory in a plane-wave PAW code, using r²SCAN, a meta-GGA functional, with spin. DFT starts from a learned potential's guess (PET-MAD or PET-OMat) where that lies near the starting structure, and from the starting structure too where the guess goes far. A few collinear magnetic orders are tried wherever a moment survives, and the relaxation keeps the starting symmetry unless such an order lowers it. All this is at 0 K, for perfectly ordered crystals, without zero-point energy, spin–orbit coupling, a Hubbard U or long-range dispersion forces."}, "structure": {"origin_choice": 2, "cell": {"a": 7.69}, "sites": [["La", "8a", 0.125, 0.125, 0.125], ["Ru", "16d", 0.5, 0.5, 0.5]], "relaxed_in": "r²SCAN", "starting_structure": "a measured one from the Crystallography Open Database", "before_relaxation": {"space_group": "Fd-3m", "origin_choice": 2, "cell": {"a": 7.71}, "sites": [["La", "8a", 0.125, 0.125, 0.125], ["Ru", "16d", 0.5, 0.5, 0.5]]}}, "values": {"volume_Å3_per_atom": 18.94, "density_g_per_cm3": 9.96, "formation_energy_eV_per_atom": -0.1, "cohesive_energy_eV_per_atom": 5.61, "band_gap_eV": 0.0, "magnetic_order": "antiferromagnetic", "net_spin_moment_μB_per_formula_unit": 0.0, "largest_atomic_spin_moment_μB": 0.58}, "measured": ["Measured at an unlisted temperature: a = 7.710 Å (Dewees et al., Journal of the Less-Common Metals 86, L9, 1982; COD 1523459). The relaxed volume is 0.8% smaller."], "notes_on_the_results": {"notes": ["Relaxed LaRu₂: space group Fd-3m, 6 atoms in the primitive cell, 18.94 Å³ per atom, 9.96 g/cm³", "Neighbours: La has 12 Ru at 3.19 Å and 4 La at 3.33 Å. Ru has 6 Ru at 2.72 Å and 6 La at 3.19 Å [icosahedron].", "Formation energy: −0.100 eV per atom, from double hcp La (space group P6_3/mmc) and hcp Ru (space group P6_3/mmc).", "Cohesive energy: 5.61 eV per atom, from free atoms. The elements' own are La 3.93, Ru 6.30. The calculated values leave out spin–orbit coupling, which lowers the cohesive energy of this crystal by 0.16 eV per atom, to 5.45. That estimate has only the changes in the elements' own cohesive energies.", "Magnetism: undecided, since the lowest states are too close to rank with confidence. One has a net moment of 0.3 μB per formula unit, and the results here are for another, which is antiferromagnetic, with no net moment. Spins are parallel out to 2.72 Å, and opposed in half of the Ru–Ru pairs at 4.71 Å and in half at 5.44 Å. The spins form alternating (111) layers, 4.4 Å apart. The moments within atomic spheres, whose radii are about 0.4 of each atom's shortest bond and so grow with it, are Ru ±0.58 and 0.00 μB. DFT often gives a metal weak moments that the real one lacks, so these may not be real.", "This is the lowest state found from seven collinear starts. On the structure relaxed from parallel spins, rougher runs with fewer k-points give the states these energies in meV per magnetic atom, by the share of Ru–Ru pairs that are opposed: parallel (0.2 μB on Ru), 0; this order (half at 4.70 Å), +1.6; no moments, +3.5. With each relaxed and with the full k-points, this state lies 0.6 meV per magnetic atom below parallel spins. The atoms that count as magnetic here are 3/4 of the Ru.", "This order strains the crystal by up to 2.2%, which is averaged out in the structure above.", "Band gap (r²SCAN): none, so it is a metal. The density of states at the Fermi level, averaged over about 0.1 eV, is 1.08 per eV per atom."]}, "run_times": {"this_calculation": ["r²SCAN single point, 12 runs: from 5 s (6 atoms, 7×7×7 k-mesh, light settings) to 53 s (12 atoms, 216 k-points, spin-polarised, light settings) on 4 vCPUs, summing to 3.2 min.", "r²SCAN single point, 3 runs (12 atoms, spin-polarised): from 8 s (256 k-points, light settings) to 23 s (512 k-points) on 16 vCPUs (AMD EPYC), summing to 44 s.", "r²SCAN relaxation, 2 runs (6 atoms, 7×7×7 k-mesh, spin-polarised): 11 s (4 steps) and 13 s (5 steps) on 4 vCPUs (AMD EPYC).", "r²SCAN relaxation (12 atoms, 512 k-points, spin-polarised, 9 steps): 58 s on 16 vCPUs (AMD EPYC).", "r²SCAN single point with band energies (12 atoms, 512 k-points, bands at 98 k-points, spin-polarised): 36 s on 16 vCPUs (AMD EPYC).", "Together these used 51 vCPU-minutes."]}}